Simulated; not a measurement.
{"formula": "GaTe", "space_group": "C2/m", "property": "formation and cohesive energy", "units": {"formation energy": "eV per atom", "cohesive energy": "eV per atom"}, "notes": ["The measured volume is a single paper's, mostly at room temperature, and other papers' can differ from it by 1 or 2%.", "These energies are for 0 K, without zero-point motion, and without spin–orbit coupling unless their method names it.", "The starting structure is a measured one from the Crystallography Open Database, with 12 atoms in the primitive cell.", "A method without structure_from relaxed the crystal itself. Its time sums all of its runs on this crystal, with any search of magnetic orders. A method with structure_from starts from that ground state, whose runs its time leaves out, and so does one with relaxed_again_from, which then relaxes the crystal by its own method. Runs on elements and free atoms, which many crystals share, are mostly left out too. Machines differ, so like runs' times can differ severalfold. K-points are counted before symmetry."], "caution": "Some of these results are doubtful; see the notes after them.", "calculated": {"learned potentials": [{"method": "MACE-MPA-0 (a learned potential that was trained on PBE), at its own relaxed structure and not DFT's", "program": "UPET 0.3.1; MACE 0.3.16; ASE 3.30", "values": {"formation energy": -0.384}, "vCPU_hours": 0.61, "longest_run": "The learned potentials MACE-MPA-0, PET-MAD, PET-OMat and PET-OMATPES, relaxation in each (34 atoms): 2.8 min on 4 vCPUs (AMD EPYC)", "time_is_shared_with": ["PET-MAD", "PET-OMat"]}, {"method": "PET-MAD (a learned potential that was trained on r²SCAN), at its own relaxed structure and not DFT's", "program": "UPET 0.3.1; MACE 0.3.16; ASE 3.30", "values": {"formation energy": -0.462}, "vCPU_hours": 0.61, "longest_run": "The learned potentials MACE-MPA-0, PET-MAD, PET-OMat and PET-OMATPES, relaxation in each (34 atoms): 2.8 min on 4 vCPUs (AMD EPYC)", "time_is_shared_with": ["PET-OMat", "MACE-MPA-0"]}, {"method": "PET-OMat (a learned potential that was trained on PBE), at its own relaxed structure and not DFT's", "program": "UPET 0.3.1; MACE 0.3.16; ASE 3.30", "values": {"formation energy": -0.373}, "vCPU_hours": 0.61, "longest_run": "The learned potentials MACE-MPA-0, PET-MAD, PET-OMat and PET-OMATPES, relaxation in each (34 atoms): 2.8 min on 4 vCPUs (AMD EPYC)", "time_is_shared_with": ["PET-MAD", "MACE-MPA-0"]}], "the local density approximation": [{"method": "LDA", "program": "our DFT code", "notes": ["Its PAW files were made for PBE, and in tests two programs' LDA formation energies typically differed by 0.01 eV per atom, and by 0.02 in oxides."], "values": {"formation energy": -0.305}, "volume_above_measured_percent": -5.0, "vCPU_hours": 0.8, "longest_run": "Our DFT code, LDA relaxation (12 atoms, 36 k-points, 8 steps): 2.4 min on 4 vCPUs (Intel Xeon)"}], "GGAs": [{"method": "AM05", "program": "VASP 6.6.1", "caution": "Some of these results are doubtful; see the notes after them.", "values": {"formation energy": -0.343}, "volume_above_measured_percent": 43.0}, {"method": "BLYP", "program": "our DFT code", "caution": "Some of these results are doubtful; see the notes after them.", "values": {"formation energy": -0.448}, "volume_above_measured_percent": 93.7, "vCPU_hours": 2.3, "longest_run": "Our DFT code, BLYP relaxation, unconverged (12 atoms, 36 k-points, 30 steps): 15 min on 4 vCPUs (Intel Xeon)"}, {"method": "PBE", "program": "VASP 6.6.1", "values": {"formation energy": -0.369}, "volume_above_measured_percent": 15.1}, {"method": "PBE", "program": "our DFT code", "values": {"formation energy": -0.372}, "volume_above_measured_percent": 15.0, "vCPU_hours": 0.42, "longest_run": "Our DFT code, PBE relaxation (12 atoms, 36 k-points, 15 steps): 82 s on 4 vCPUs (AMD EPYC)"}, {"method": "PBEsol", "program": "our DFT code", "values": {"formation energy": -0.315}, "volume_above_measured_percent": -0.2, "vCPU_hours": 0.99, "longest_run": "Our DFT code, PBEsol relaxation (12 atoms, 36 k-points, 9 steps): 2.7 min on 4 vCPUs (Intel Xeon)"}, {"method": "PBEsol", "program": "VASP 6.6.1", "values": {"formation energy": -0.311}, "volume_above_measured_percent": -0.2}, {"method": "revPBE", "program": "our DFT code", "caution": "Some of these results are doubtful; see the notes after them.", "values": {"formation energy": -0.419}, "volume_above_measured_percent": 51.5, "vCPU_hours": 1.4, "longest_run": "Our DFT code, revPBE relaxation (12 atoms, 36 k-points, 31 steps): 11 min on 4 vCPUs (Intel Xeon)"}, {"method": "RPBE", "program": "our DFT code", "caution": "Some of these results are doubtful; see the notes after them.", "values": {"formation energy": -0.418}, "volume_above_measured_percent": 40.6, "vCPU_hours": 0.97, "longest_run": "Our DFT code, RPBE relaxation (12 atoms, 36 k-points, 27 steps): 5.0 min on 4 vCPUs (Intel Xeon)"}], "GGAs with dispersion forces": [{"method": "BEEF-vdW", "program": "VASP 6.6.1", "values": {"formation energy": -0.382}, "volume_above_measured_percent": 14.7}, {"method": "optB86b-vdW", "program": "VASP 6.6.1", "values": {"formation energy": -0.327}, "volume_above_measured_percent": 1.9}, {"method": "optB88-vdW", "program": "VASP 6.6.1", "values": {"formation energy": -0.35}, "volume_above_measured_percent": 4.3}, {"method": "PBE+D3", "program": "our DFT code", "values": {"formation energy": -0.314}, "volume_above_measured_percent": -1.0, "vCPU_hours": 0.87, "longest_run": "Our DFT code, PBE+D3 relaxation (12 atoms, 36 k-points, 11 steps): 4.2 min on 4 vCPUs (Intel Xeon)"}, {"method": "rev-vdW-DF2", "program": "VASP 6.6.1", "values": {"formation energy": -0.329}, "volume_above_measured_percent": 2.4}, {"method": "revPBE+D3", "program": "our DFT code", "values": {"formation energy": -0.295}, "volume_above_measured_percent": -3.7, "vCPU_hours": 1.1, "longest_run": "Our DFT code, revPBE+D3 relaxation (12 atoms, 36 k-points, 12 steps): 3.5 min on 4 vCPUs (Intel Xeon)"}, {"method": "rVV10", "program": "VASP 6.6.1", "values": {"formation energy": -0.332}, "volume_above_measured_percent": 5.5}, {"method": "vdW-DF-cx", "program": "VASP 6.6.1", "values": {"formation energy": -0.308}, "volume_above_measured_percent": -0.5}, {"method": "vdW-DF2", "program": "VASP 6.6.1", "values": {"formation energy": -0.381}, "volume_above_measured_percent": 17.1}, {"method": "vdW-DF3-opt2", "program": "VASP 6.6.1", "values": {"formation energy": -0.323}, "volume_above_measured_percent": 1.3}, {"method": "BEEF-vdW, with its ensemble's spread", "program": "VASP 6.6.1", "relaxed_again_from": "r²SCAN+rVV10", "uncertainty_of_the_calculation": {"formation energy": 0.06}, "values": {"formation energy": -0.382}}], "meta-GGAs": [{"method": "LAK", "program": "VASP 6.6.1", "values": {"formation energy": -0.459}, "volume_above_measured_percent": 12.0}, {"method": "MS2", "program": "VASP 6.6.1", "values": {"formation energy": -0.336}, "volume_above_measured_percent": 5.8}, {"method": "OFR2", "program": "VASP 6.6.1", "notes": ["In our tests this functional took one or more elements, which it isn't run on, to energies that seem too low by over 0.1 eV per atom. A compound could do the same."], "values": {"formation energy": -0.383}, "volume_above_measured_percent": 0.8}, {"method": "revTPSS", "program": "VASP 6.6.1", "notes": ["In our tests this functional took one or more elements, which it isn't run on, to energies that seem too low by over 0.1 eV per atom. A compound could do the same."], "values": {"formation energy": -0.328}, "volume_above_measured_percent": 6.6}, {"method": "r²SCAN", "program": "our DFT code", "values": {"formation energy": -0.445, "cohesive energy": 3.0}, "volume_above_measured_percent": 7.4, "vCPU_hours": 1.1, "longest_run": "Our DFT code, r²SCAN relaxation (12 atoms, 25 k-points, 6 steps): 1.9 min on 4 vCPUs (Intel Xeon)"}, {"method": "r²SCAN", "program": "VASP 6.6.1", "values": {"formation energy": -0.443, "cohesive energy": 2.99}, "volume_above_measured_percent": 7.6}, {"method": "r²SCAN", "program": "ABINIT 10.8.3", "values": {"formation energy": -0.446}, "volume_above_measured_percent": 7.2}, {"method": "r²SCAN+D3", "program": "our DFT code", "values": {"formation energy": -0.422}, "volume_above_measured_percent": 1.9, "vCPU_hours": 1.1, "longest_run": "Our DFT code, r²SCAN+D3 single point (12 atoms, 36 k-points, spin-polarised): 2.1 min on 4 vCPUs (Intel Xeon)"}, {"method": "r²SCAN+D4", "program": "our DFT code", "values": {"formation energy": -0.423}, "volume_above_measured_percent": 2.6, "vCPU_hours": 1.1, "longest_run": "Our DFT code, r²SCAN+D4 single point (12 atoms, 36 k-points, spin-polarised): 2.0 min on 4 vCPUs (Intel Xeon)"}, {"method": "r²SCAN+rVV10", "program": "our DFT code", "values": {"formation energy": -0.416, "cohesive energy": 3.18}, "volume_above_measured_percent": 1.7, "vCPU_hours": 2.1, "longest_run": "Our DFT code, r²SCAN+rVV10 single point (12 atoms, 36 k-points, spin-polarised): 2.7 min on 4 vCPUs (Intel Xeon)"}, {"method": "SCAN", "program": "VASP 6.6.1", "values": {"formation energy": -0.357}, "volume_above_measured_percent": 5.3}, {"method": "r²SCAN+rVV10, corrected for spin–orbit coupling", "program": "our DFT code", "structure_from": "r²SCAN+rVV10", "spin_orbit_shift_from": {"formation energy": "r²SCAN+rVV10+SOC in our DFT code", "cohesive energy": "r²SCAN+rVV10+SOC in our DFT code"}, "values": {"formation energy": -0.409}, "vCPU_hours": 0.25, "longest_run": "Our DFT code, r²SCAN+rVV10+SOC single point with band energies (12 atoms, 25 k-points, bands at 14 k-points): 57 s on 16 vCPUs (Intel Xeon)"}, {"method": "r²SCAN, corrected for spin–orbit coupling", "program": "our DFT code", "structure_from": "r²SCAN", "spin_orbit_shift_from": {"formation energy": "r²SCAN+SOC in our DFT code", "cohesive energy": "r²SCAN+SOC in our DFT code"}, "values": {"formation energy": -0.437}, "vCPU_hours": 0.59, "longest_run": "Our DFT code, r²SCAN+SOC single point with band energies (12 atoms, 20 k-points, bands at 14 k-points): 2.2 min on 16 vCPUs (Intel Xeon)"}], "hybrid functionals": [{"method": "B3LYP", "program": "our DFT code", "caution": "Some of these results are doubtful; see the notes after them.", "values": {"formation energy": -0.52}, "volume_above_measured_percent": 59.1, "vCPU_hours": 12, "longest_run": "Our DFT code, B3LYP relaxation (12 atoms, 15 k-points, 23 steps): 29 min on 16 vCPUs (Intel Xeon)"}, {"method": "HSE06", "program": "our DFT code", "values": {"formation energy": -0.468}, "volume_above_measured_percent": 11.6, "vCPU_hours": 3.6, "longest_run": "Our DFT code, HSE06 relaxation (12 atoms, 15 k-points, 7 steps): 5.7 min on 16 vCPUs (Intel Xeon)"}, {"method": "HSE06+D3", "program": "our DFT code", "values": {"formation energy": -0.401}, "volume_above_measured_percent": -4.8, "vCPU_hours": 8.3, "longest_run": "Our DFT code, HSE06 single point with band energies (12 atoms, 60 k-points, bands at 4 k-points): 9.8 min on 16 vCPUs (Intel Xeon)"}, {"method": "HSEsol", "program": "our DFT code", "values": {"formation energy": -0.433}, "volume_above_measured_percent": 0.9, "vCPU_hours": 7.4, "longest_run": "Our DFT code, HSEsol relaxation (12 atoms, 15 k-points, 7 steps): 14 min on 16 vCPUs (Intel Xeon)"}, {"method": "PBE0", "program": "our DFT code", "values": {"formation energy": -0.482}, "volume_above_measured_percent": 11.2, "vCPU_hours": 3.2, "longest_run": "Our DFT code, PBE0 relaxation (12 atoms, 15 k-points, 7 steps): 4.7 min on 16 vCPUs (Intel Xeon)"}, {"method": "r²SCAN0", "program": "our DFT code", "values": {"formation energy": -0.52}, "volume_above_measured_percent": 6.7, "vCPU_hours": 4.9, "longest_run": "Our DFT code, r²SCAN0 single point with band energies (12 atoms, 36 k-points, bands at 4 k-points): 5.4 min on 16 vCPUs (Intel Xeon)"}, {"method": "r²SCANh", "program": "our DFT code", "values": {"formation energy": -0.477}, "volume_above_measured_percent": 7.1, "vCPU_hours": 4.6, "longest_run": "Our DFT code, r²SCANh single point with band energies (12 atoms, 36 k-points, bands at 4 k-points): 7.3 min on 16 vCPUs (Intel Xeon)"}, {"method": "HSE06, corrected for spin–orbit coupling", "program": "our DFT code", "structure_from": "HSE06", "spin_orbit_shift_from": {"formation energy": "r²SCAN+SOC in our DFT code"}, "values": {"formation energy": -0.461}, "vCPU_hours": 5.6, "longest_run": "Our DFT code, HSE06+SOC single point with band energies (12 atoms, 15 k-points, bands at 3 k-points): 10 min on 32 vCPUs (AMD EPYC)"}], "the RPA": [{"method": "RPA", "program": "VASP 6.6.1", "structure_from": "r²SCAN+rVV10", "uncertainty_of_the_calculation": {"formation energy": 0.03, "cohesive energy": 0.06}, "notes": ["The RPA's orbitals, r²SCAN's and not PBEsol's, were chosen here partly because they matched measured energies and volumes slightly better, in tests that may have included this crystal."], "values": {"formation energy": -0.44, "cohesive energy": 2.91}}], "quantum Monte Carlo and coupled clusters": [{"method": "diffusion Monte Carlo", "program": "QMCPACK 4.4.0; Quantum ESPRESSO 7.5", "structure_from": "r²SCAN+rVV10", "uncertainty_of_the_calculation": {"cohesive energy": 0.07}, "notes": ["In our tests, compounds of Ga, Ge, In, Sn, Pb and Bi, whose pseudopotentials have the outer d shell in the core, were bound from 0.5 eV too strongly to 1.2 too weakly for each such atom, so the cohesive energy of GaTe may be off by up to 0.60 eV per atom, beyond its error.", "Spin–orbit coupling, which is left out, lowers the free atoms by about 0.17 eV per atom, by measured or calculated levels, so the cohesive energy of GaTe is too high by up to about that much, here and in a functional alike."], "values": {"cohesive energy": 3.16}}]}, "without_a_value": [{"methods": ["HSE06 in VASP"], "why": "It gave no result. The structure did not settle into a minimum in HSE06."}, {"methods": ["r²SCAN-L in VASP"], "why": "It gave no result. The electrons did not reach self-consistency."}, {"methods": ["AFQMC on cohesion"], "why": "Our set-up doesn't run it: Its cell has over 96 electrons to be walked, which is too many for the memory that a run is given here, in the larger basis that a cohesive energy needs."}], "notes_on_the_results": {"notes_on_several_methods": [{"methods": ["AM05", "BLYP", "revPBE", "RPBE", "B3LYP"], "note": "Its relaxation moved far from the starting structure, so its bonding may differ from the real crystal's."}, {"methods": ["AM05", "BLYP", "revPBE", "RPBE", "B3LYP"], "note": "Its layers, chains or molecules are all but unbound in this functional, so its volume probably depends on where the relaxation stopped."}]}}